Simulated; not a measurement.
{"formula": "CaLa2TiO6", "space_group": "P2_1/c", "property": "lattice thermal conductivity", "of": {"temperature_K": 300}, "method": {"name": "the phonons' Boltzmann equation with three-phonon, four-phonon and isotope scattering, and wave-like tunnelling between branches, on forces from r²SCAN", "program": "The DFT code, phono3py 4.13 and FourPhonon 1.3, with our own scripts for the force constants", "known_error": "In our test of r²SCAN near 300 K on 44 crystals that are bonded in three dimensions, it lay typically 13% above single crystals' measured values and 50% above polycrystals', and one in ten was off by a factor of 2."}, "notes": ["The crystal is taken as perfectly ordered, and any mixing of its elements on one kind of site, as in a solid solution, would usually lower the conductivity, and greatly if their masses differ widely.", "The conductivity is a mean over directions, for the perfect lattice as it is at 0 K, whether or not that survives to this temperature.", "The force constants were fitted to the forces in 70 randomly displaced supercells, with Born charges found by perturbation theory with r²SCAN.", "The strongest bonds set the cubic forces' share, which says little of a loosely held atom.", "The carriers' medians are weighted by the heat that each mode carries, and that of the free path needn't be the product of the other two. These medians follow whichever modes still carry the heat, so more scattering can raise them.", "Branches are counted from the lowest at each wavevector.", "The phonons' mesh has 315 wavevectors, and a listed mode's share of the heat is that of all its equivalent wavevectors together. The modes nearest Γ also stand for the longer waves that the mesh misses, so their shares, and those of the lowest frequencies, depend on the mesh.", "Tunnelling between branches is in the conductivity, and is left out of the shares of the heat and of the medians.", "Wavevectors q are in the reciprocal axes of the conventional cell.", "The remaining notes are on the crystal's structure and ground state.", "In a wide-gap oxide of Ti, V, Nb, Ta, Mo or W, the gap in r²SCAN is typically 0 to 15% below the measured edge of absorption, by our tests."], "structure": {"cell": {"a": 5.677, "b": 5.876, "c": 9.906, "beta": 124.73}, "sites": [["Ca", "2a", 0, 0, 0], ["La", "4e", 0.2616, 0.0514, 0.7481], ["Ti", "2d", 0.5, 0, 0.5], ["O", "4e", 0.164, 0.0421, 0.2707], ["O", "4e", 0.2713, 0.6818, 0.0517], ["O", "4e", 0.3837, 0.2202, 0.0619]], "relaxed_in": "r²SCAN", "starting_structure": "a calculated one from the Alexandria database"}, "values": {"conductivity_W_per_m_K": 2.9, "conductivity_by_axis_W_per_m_K": {"a": 3.1, "b": 2.6, "c": 3.1}, "principal_conductivities_W_per_m_K": [2.6, 2.8, 3.2], "isotopically_pure_conductivity_W_per_m_K": 2.9, "conductivity_in_100_nm_grains_W_per_m_K": 2.1, "conductivity_by_axis_within_one_100_nm_grain_W_per_m_K": {"a": 2.2, "b": 1.9, "c": 2.2}, "frequency_below_which_heat_is_carried_in_100_nm_grains_cm-1": {"50%": 62, "90%": 257}, "percent_of_heat_by_the_lowest_three_branches_in_100_nm_grains": 67, "lattice_thermal_diffusivity_mm2_per_s": 1.1, "isochoric_heat_capacity_MJ_per_m3_K": 2.49, "heat_carriers": {"median_free_path_nm": 40, "median_speed_km_per_s": 3.1, "median_lifetime_ps": 11, "percent_of_heat_capacity_that_carries_half_the_heat": 0.35}, "frequency_below_which_heat_is_carried_cm-1": {"50%": 51, "90%": 202}, "percent_of_heat_by_frequency_cm-1": {"0 to 50": 43, "50 to 100": 38, "100 to 150": 6, "150 to 200": 2, "200 to 250": 3, "250 to 300": 3, "over 300": 5}, "percent_of_heat_by_branch": {"1": 23, "2": 27, "3": 27, "4": 1, "5": 1, "6": 1, "7 to 60": 20}, "modes_that_carry_the_most_heat": [{"branch": 3, "at": "q = (1/9, 0, 0)", "equivalent_wavevectors": 2, "frequency_cm-1": 50, "speed_km_per_s": 6.0, "lifetime_ps": 20, "percent_of_heat": 5.2}, {"branch": 3, "at": "q = (1/9, 0, −1/5)", "equivalent_wavevectors": 2, "frequency_cm-1": 49, "speed_km_per_s": 6.2, "lifetime_ps": 19, "percent_of_heat": 5.1}, {"branch": 3, "at": "q = (0, 0, 1/5)", "equivalent_wavevectors": 2, "frequency_cm-1": 51, "speed_km_per_s": 5.8, "lifetime_ps": 16, "percent_of_heat": 3.8}, {"branch": 3, "at": "q = (1/9, 1/7, −1/5)", "equivalent_wavevectors": 4, "frequency_cm-1": 67, "speed_km_per_s": 5.3, "lifetime_ps": 10.0, "percent_of_heat": 3.6}, {"branch": 3, "at": "q = (0, 1/7, 0)", "equivalent_wavevectors": 2, "frequency_cm-1": 49, "speed_km_per_s": 5.4, "lifetime_ps": 14, "percent_of_heat": 3.4}, {"branch": 2, "at": "q = (1/9, 0, −1/5)", "equivalent_wavevectors": 2, "frequency_cm-1": 28, "speed_km_per_s": 3.5, "lifetime_ps": 36, "percent_of_heat": 3.0}, {"branch": 2, "at": "q = (0, 1/7, 0)", "equivalent_wavevectors": 2, "frequency_cm-1": 31, "speed_km_per_s": 3.7, "lifetime_ps": 25, "percent_of_heat": 2.9}, {"branch": 2, "at": "q = (1/9, 1/7, −1/5)", "equivalent_wavevectors": 4, "frequency_cm-1": 41, "speed_km_per_s": 3.4, "lifetime_ps": 17, "percent_of_heat": 2.5}], "heat_capacity_weighted_anharmonic_linewidth_percent_of_frequency": 3.9, "cubic_forces_at_classical_thermal_displacements_percent_of_harmonic": 14, "four_phonon_percent_of_heat_carrying_phonons_scattering": 10, "tunnelling_percent_of_conductivity": 17}, "ground_state": {"method": "r²SCAN", "program": "dft", "energy_above_hull_meV_per_atom": 6, "magnetic_order": "none"}, "notes_on_the_results": {"notes": ["The direction of the lowest principal value lies along b.", "The conductivity would be 10% higher without four-phonon scattering, and unchanged in the relaxation-time approximation.", "Our own correction for the longest sound waves, which phono3py's mesh samples poorly, gives 18% of the conductivity.", "The grains' walls are taken to scatter every phonon. The conductivity in grains includes 0.50 W/(m K) of tunnelling, which was calculated again with the walls' scattering added to the modes' widths. The values by axis within one grain include tunnelling.", "Tunnelling isn't calculated again for the mean values without four-phonon scattering and with one isotope of each element, but is held at 0.50 W/(m K).", "By the fitted force constants, the lowest optical mode at Γ is 84 cm⁻¹, moving the atoms mostly along c, with 83% of its kinetic energy on La; and the lowest mode of the waves that double the cell, at q = (0, 0, 1/2), is 62 cm⁻¹, moving the atoms mostly along a, with 68% of its kinetic energy on La and 20% on O. A mode can be low because its atoms are heavy, so these shares needn't show which atom is held most loosely.", "A separate calculation of its harmonic spectrum, by frozen waves, found no imaginary mode at its own wavevectors."]}, "run_times": {"this_property": ["Drawing of randomly displaced supercells: 2 s on 4 vCPUs (AMD EPYC).", "r²SCAN single point, 74 runs: from 10 s (60 atoms, 6 k-points) to 37 s (100 atoms, 9 k-points) on 16 vCPUs (AMD EPYC), summing to 22 min.", "r²SCAN DFPT permittivity and Born charges with their ground state (20 atoms, 36 k-points, further k-points of its own for the field's response): 19 s on 16 vCPUs (AMD EPYC).", "phono3py and FourPhonon, phonon Boltzmann transport with three-phonon scattering and randomly sampled four-phonon processes, after a fit of force constants to given forces (20 atoms, 315 three-phonon q-points): 4.7 min on 16 vCPUs (AMD EPYC).", "Together these used 7.3 vCPU-hours."]}}